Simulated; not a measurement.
{"formula": "SrZn2", "space_group": "Imma", "property": "surface energy and work function", "of": {"face": "(0 1 1)", "termination": "Zn, with Zn at 0.95 Å and Sr at 1.15 Å beneath it as cut"}, "method": {"name": "r²SCAN on a slab", "program": "dft", "known_error": "In our r²SCAN tests, work functions were 0.2 eV too low on average and up to 0.7 (37 faces of 16 crystals), and five elements' mean surface energies within 21% of measurement; compounds' are untested."}, "notes": ["The surface stress is rough: in our test on one face of a metal, it went from 0.8 to 1.9 N/m with the mesh and the thickness.", "The cut breaks 23.3 Sr–Zn (3.21 to 3.30 Å) and 11.6 Zn–Zn (2.71 to 2.77 Å) bonds per nm², for the two new faces together.", "The slab is bare and stoichiometric. A learned potential (PET-OMat) chose its cut and starting positions, from which r²SCAN relaxed it. A reconstruction may have been missed, and no other thickness was tried."], "values": {"surface_energy_J_per_m2": 0.81, "work_function_eV": 3.35, "tensile_surface_stress_averaged_over_directions_N_per_m": 0.3, "outer_atoms_move_out_from_slab_middle_A": {"Zn": -0.26}}, "structure": {"cell": {"a": 4.753, "b": 7.712, "c": 7.637}, "sites": [["Sr", "4e", 0, 0.25, 0.0548], ["Zn", "8h", 0, 0.0703, 0.6624]], "relaxed_in": "r²SCAN", "starting_structure": "a measured one from the Crystallography Open Database", "slab": {"atoms": 18, "thickness_A": 16.3, "surface_cell": {"a": 4.75, "b": 5.92, "gamma": 66.4}}}, "ground_state": {"method": "r²SCAN", "program": "dft", "energy_above_hull_meV_per_atom": 0, "magnetic_order": "none"}, "notes_on_the_results": {"notes": ["Another cut of this face gives 0.54 J/m²."]}, "run_times": {"this_property": ["The learned potential PET-OMat, first guess at the structure, which DFT may not use (6 atoms): 11 s on 4 vCPUs (AMD EPYC).", "The learned potential PET-OMat, screening and relaxations of candidate slabs, 3 runs (at most 112 atoms): from 31 s (1 face) to 3.2 min (12 faces) on 16 vCPUs, summing to 4.2 min.", "r²SCAN relaxation in a fixed cell, 7 runs (cell with vacuum): from 20 s (18 atoms, 64 k-points, 5 steps) to 5.7 min (48 atoms, 28 k-points, 11 steps) on 16 vCPUs (AMD EPYC), summing to 14 min.", "r²SCAN single point, 13 runs: from 15 s (6 atoms, 12×12×12 k-mesh) to 3.5 min (48 atoms, 50 k-points, cell with vacuum) on 16 vCPUs (AMD EPYC), summing to 14 min.", "Together these used 8.5 vCPU-hours.", "These runs were for 7 cuts of its faces together."]}}